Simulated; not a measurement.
{"material": "amorphous Be₀.₈Al₀.₂O₁.₁ on 4H-SiC", "family": "amorphous insulators on GaN and silicon carbide", "design": {"channel": "4H-SiC", "host": "Be", "guest": "Al", "share": 0.2, "nitrogen": 0}, "what": "one periodic stack of amorphous Be₀.₈Al₀.₂O₁.₁ and 4H-SiC(0001), with two interfaces", "formula": "Al12Be48C120H24O78Si120", "method": "Quenched from the melt with the learned potential PET-MAD, and partly relaxed in r²SCAN with the channel's inner planes held. The barriers use this stack's line-up, HSE06 edges for the channel, and dielectric-dependent PBE0 edges for the vibrating glass. The channel is two mirrored halves, whose backs are capped with hydrogen and face each other across a gap.", "check_against_measurements": {"summary": "Barriers for holes were compared with 18 photoemission values from three groups, mostly of simple oxides on GaN. A change of insulator within one group's values was 0.63 eV off, against 1.03 eV for predicting no change, but among the metal oxides alone it was hardly better than predicting no change. Barriers for electrons failed the same check (1.6 eV off, no better than no change), and oxynitrides, the interface's own dipole and the other properties are unchecked.", "properties": {"barrier for holes": {"bar": "missed, with an error in a change of 0.63 eV, where 0.5 was allowed and predicting no change gives 1.03", "least_change_taken_as_resolved": "0.65 eV"}}, "failed": {"barrier for electrons": "an error in a change of 1.63 eV, against a bar of 0.50 and 1.60 for predicting no change"}}, "known_limit": "Against 12 measured cases on GaN and SiC, ten of this method's conduction edges were within about 0.8 eV, as often high as low. MgO's was about 3 eV too low, and that of an oxide of Al and Ti 1.5 eV too high. So a change in the barrier for electrons between insulators was no better than predicting none.", "caveats": ["By our own rule, a cell is partly crystallised if its cations' strongest Bragg peak is over half a perfect crystal's. Glassy ones have 0.15 to 0.4 of it, and some lie between.", "The hybrid's gaps of these glasses can miss those of real films by about 2 eV either way. Silica's is 9.9 eV against a measured 8.9 (Afanas'ev and Stesmans, 2000), and MgO's barriers on GaN are 2.3 eV for holes and 0.1 for electrons, against a measured 1.2 and 2.8 (Supardan and colleagues, 2019)."], "quench_ps": 14.4, "partly_crystallised": false, "strongest_bragg_peak_of_the_cations": 0.126, "barriers_ev": {"electrons": 1.079, "holes": 3.783}, "r2scan_gap_at_one_k_point_ev": 3.14, "largest_force_left_ev_angstrom": 0.03, "structure_from_learned_potential": {"lattice_angstrom": [[9.228, 5.328, 0.0], [-9.228, 5.328, 0.0], [0.0, 0.0, 43.942]], "sites_fractional": [["Si", 0.0026, 0.5017, 0.624], ["Si", 0.1694, 0.8391, 0.6259], ["Si", 0.0005, 1.0, 0.6247], ["Si", 0.1691, 0.335, 0.6221], ["Si", 0.3288, 0.6652, 0.6229], ["Si", 0.3362, 0.1715, 0.6255], ["Si", 0.5, 0.5035, 0.6231], ["Si", 0.6727, 0.8324, 0.6231], ["Si", 0.504, 0.0029, 0.6223], ["Si", 0.6701, 0.3344, 0.6239], ["Si", 0.8389, 0.6679, 0.6232], ["Si", 0.837, 0.1683, 0.6249], ["C", 0.1664, 0.6704, 0.6093], ["C", 0.3366, 0.0046, 0.6103], ["C", 0.1682, 0.1662, 0.6101], ["C", 0.335, 0.5025, 0.6081], ["C", 0.5018, 0.8321, 0.6105], ["C", 0.5027, 0.3363, 0.6105], ["C", 0.6696, 0.6656, 0.6088], ["C", 0.8348, 0.0021, 0.6097], ["C", 0.6716, 0.1696, 0.609], ["C", 0.8353, 0.5002, 0.6099], ["C", 0.0026, 0.8354, 0.6093], ["C", 0.0003, 0.3336, 0.6092], ["Si", 0.1662, 0.6675, 0.5666], ["Si", 0.3332, 0.0009, 0.567], ["Si", 0.1668, 0.1659, 0.5668], ["Si", 0.3336, 0.5005, 0.5659], ["Si", 0.5001, 0.8328, 0.5667], ["Si", 0.5003, 0.3335, 0.5668], ["Si", 0.6671, 0.6663, 0.5661], ["Si", 0.8336, 0.0006, 0.5666], ["Si", 0.668, 0.1675, 0.5663], ["Si", 0.8338, 0.5001, 0.5665], ["Si", 0.0006, 0.8338, 0.5667], ["Si", 0.9995, 0.3331, 0.5665], ["C", 0.1667, 0.5, 0.5522], ["C", 0.3333, 0.8333, 0.5522], ["C", 0.1667, 1.0, 0.5522], ["C", 0.3333, 0.3333, 0.5522], ["C", 0.5, 0.6667, 0.5522], ["C", 0.5, 0.1667, 0.5522], ["C", 0.6667, 0.5, 0.5522], ["C", 0.8333, 0.8333, 0.5522], ["C", 0.6667, 1.0, 0.5522], ["C", 0.8333, 0.3333, 0.5522], ["C", 0.0, 0.6667, 0.5522], ["C", 0.0, 0.1667, 0.5522], ["Si", 0.1667, 0.5, 0.5091], ["Si", 0.3333, 0.8333, 0.5091], ["Si", 0.1667, 1.0, 0.5091], ["Si", 0.3333, 0.3333, 0.5091], ["Si", 0.5, 0.6667, 0.5091], ["Si", 0.5, 0.1667, 0.5091], ["Si", 0.6667, 0.5, 0.5091], ["Si", 0.8333, 0.8333, 0.5091], ["Si", 0.6667, 1.0, 0.5091], ["Si", 0.8333, 0.3333, 0.5091], ["Si", 0.0, 0.6667, 0.5091], ["Si", 0.0, 0.1667, 0.5091], ["C", 0.1667, 0.6667, 0.4947], ["C", 0.3333, 0.0, 0.4947], ["C", 0.1667, 0.1667, 0.4947], ["C", 0.3333, 0.5, 0.4947], ["C", 0.5, 0.8333, 0.4947], ["C", 0.5, 0.3333, 0.4947], ["C", 0.6667, 0.6667, 0.4947], ["C", 0.8333, 0.0, 0.4947], ["C", 0.6667, 0.1667, 0.4947], ["C", 0.8333, 0.5, 0.4947], ["C", 0.0, 0.8333, 0.4947], ["C", 0.0, 0.3333, 0.4947], ["Si", 0.1667, 0.6667, 0.4517], ["Si", 0.3333, 0.0, 0.4517], ["Si", 0.1667, 0.1667, 0.4517], ["Si", 0.3333, 0.5, 0.4517], ["Si", 0.5, 0.8333, 0.4517], ["Si", 0.5, 0.3333, 0.4517], ["Si", 0.6667, 0.6667, 0.4517], ["Si", 0.8333, 0.0, 0.4517], ["Si", 0.6667, 0.1667, 0.4517], ["Si", 0.8333, 0.5, 0.4517], ["Si", 0.0, 0.8333, 0.4517], ["Si", 0.0, 0.3333, 0.4517], ["C", 1.0, 0.5, 0.4375], ["C", 0.1667, 0.8333, 0.4375], ["C", 0.0, 0.0, 0.4375], ["C", 0.1667, 0.3333, 0.4375], ["C", 0.3333, 0.6667, 0.4375], ["C", 0.3333, 0.1667, 0.4375], ["C", 0.5, 0.5, 0.4375], ["C", 0.6667, 0.8333, 0.4375], ["C", 0.5, 1.0, 0.4375], ["C", 0.6667, 0.3333, 0.4375], ["C", 0.8333, 0.6667, 0.4375], ["C", 0.8333, 0.1667, 0.4375], ["Si", 1.0, 0.5, 0.3945], ["Si", 0.1667, 0.8333, 0.3945], ["Si", 0.0, 0.0, 0.3945], ["Si", 0.1667, 0.3333, 0.3945], ["Si", 0.3333, 0.6667, 0.3945], ["Si", 0.3333, 0.1667, 0.3945], ["Si", 0.5, 0.5, 0.3945], ["Si", 0.6667, 0.8333, 0.3945], ["Si", 0.5, 1.0, 0.3945], ["Si", 0.6667, 0.3333, 0.3945], ["Si", 0.8333, 0.6667, 0.3945], ["Si", 0.8333, 0.1667, 0.3945], ["C", 0.1667, 0.6667, 0.3801], ["C", 0.3333, 0.0, 0.3801], ["C", 0.1667, 0.1667, 0.3801], ["C", 0.3333, 0.5, 0.3801], ["C", 0.5, 0.8333, 0.3801], ["C", 0.5, 0.3333, 0.3801], ["C", 0.6667, 0.6667, 0.3801], ["C", 0.8333, 0.0, 0.3801], ["C", 0.6667, 0.1667, 0.3801], ["C", 0.8333, 0.5, 0.3801], ["C", 0.0, 0.8333, 0.3801], ["C", 0.0, 0.3333, 0.3801], ["H", 0.1667, 0.6667, 0.3557], ["H", 0.3333, 0.0, 0.3557], ["H", 0.1667, 0.1667, 0.3557], ["H", 0.3333, 0.5, 0.3557], ["H", 0.5, 0.8333, 0.3557], ["H", 0.5, 0.3333, 0.3557], ["H", 0.6667, 0.6667, 0.3557], ["H", 0.8333, 0.0, 0.3557], ["H", 0.6667, 0.1667, 0.3557], ["H", 0.8333, 0.5, 0.3557], ["H", 0.0, 0.8333, 0.3557], ["H", 0.0, 0.3333, 0.3557], ["Si", 0.9989, 0.5034, 0.0036], ["Si", 0.1652, 0.8327, 0.9985], ["Si", 0.0022, 0.0005, 0.999], ["Si", 0.1671, 0.3415, 0.0001], ["Si", 0.3363, 0.6696, 0.0003], ["Si", 0.3426, 0.1727, 0.9981], ["Si", 0.4942, 0.4997, 0.0018], ["Si", 0.6681, 0.8391, 0.9979], ["Si", 0.5001, 0.0025, 0.9985], ["Si", 0.67, 0.3409, 0.001], ["Si", 0.8316, 0.6693, 0.0001], ["Si", 0.8404, 0.1719, 0.9992], ["C", 0.1693, 0.6697, 0.0143], ["C", 0.3327, 0.0018, 0.0131], ["C", 0.1715, 0.1723, 0.0117], ["C", 0.3322, 0.5033, 0.0158], ["C", 0.5018, 0.8377, 0.0135], ["C", 0.5024, 0.3367, 0.0151], ["C", 0.6647, 0.6699, 0.0132], ["C", 0.8357, 0.0032, 0.0134], ["C", 0.6699, 0.1705, 0.0125], ["C", 0.8335, 0.5051, 0.0161], ["C", 0.0, 0.8339, 0.0141], ["C", 0.001, 0.336, 0.0156], ["Si", 0.1677, 0.6678, 0.0574], ["Si", 0.3329, 0.0003, 0.0565], ["Si", 0.168, 0.1678, 0.0562], ["Si", 0.3328, 0.5005, 0.058], ["Si", 0.5005, 0.8343, 0.0568], ["Si", 0.5002, 0.3334, 0.0576], ["Si", 0.6666, 0.6676, 0.0569], ["Si", 0.8336, 0.0004, 0.0567], ["Si", 0.6673, 0.167, 0.0566], ["Si", 0.833, 0.501, 0.0582], ["Si", 0.0001, 0.8334, 0.057], ["Si", 0.0001, 0.3331, 0.0579], ["C", 0.1667, 0.5, 0.0715], ["C", 0.3333, 0.8333, 0.0715], ["C", 0.1667, 1.0, 0.0715], ["C", 0.3333, 0.3333, 0.0715], ["C", 0.5, 0.6667, 0.0715], ["C", 0.5, 0.1667, 0.0715], ["C", 0.6667, 0.5, 0.0715], ["C", 0.8333, 0.8333, 0.0715], ["C", 0.6667, 1.0, 0.0715], ["C", 0.8333, 0.3333, 0.0715], ["C", 0.0, 0.6667, 0.0715], ["C", 0.0, 0.1667, 0.0715], ["Si", 0.1667, 0.5, 0.1146], ["Si", 0.3333, 0.8333, 0.1146], ["Si", 0.1667, 1.0, 0.1146], ["Si", 0.3333, 0.3333, 0.1146], ["Si", 0.5, 0.6667, 0.1146], ["Si", 0.5, 0.1667, 0.1146], ["Si", 0.6667, 0.5, 0.1146], ["Si", 0.8333, 0.8333, 0.1146], ["Si", 0.6667, 1.0, 0.1146], ["Si", 0.8333, 0.3333, 0.1146], ["Si", 0.0, 0.6667, 0.1146], ["Si", 0.0, 0.1667, 0.1146], ["C", 0.1667, 0.6667, 0.129], ["C", 0.3333, 0.0, 0.129], ["C", 0.1667, 0.1667, 0.129], ["C", 0.3333, 0.5, 0.129], ["C", 0.5, 0.8333, 0.129], ["C", 0.5, 0.3333, 0.129], ["C", 0.6667, 0.6667, 0.129], ["C", 0.8333, 0.0, 0.129], ["C", 0.6667, 0.1667, 0.129], ["C", 0.8333, 0.5, 0.129], ["C", 0.0, 0.8333, 0.129], ["C", 0.0, 0.3333, 0.129], ["Si", 0.1667, 0.6667, 0.1719], ["Si", 0.3333, 0.0, 0.1719], ["Si", 0.1667, 0.1667, 0.1719], ["Si", 0.3333, 0.5, 0.1719], ["Si", 0.5, 0.8333, 0.1719], ["Si", 0.5, 0.3333, 0.1719], ["Si", 0.6667, 0.6667, 0.1719], ["Si", 0.8333, 0.0, 0.1719], ["Si", 0.6667, 0.1667, 0.1719], ["Si", 0.8333, 0.5, 0.1719], ["Si", 0.0, 0.8333, 0.1719], ["Si", 0.0, 0.3333, 0.1719], ["C", 1.0, 0.5, 0.1861], ["C", 0.1667, 0.8333, 0.1861], ["C", 0.0, 0.0, 0.1861], ["C", 0.1667, 0.3333, 0.1861], ["C", 0.3333, 0.6667, 0.1861], ["C", 0.3333, 0.1667, 0.1861], ["C", 0.5, 0.5, 0.1861], ["C", 0.6667, 0.8333, 0.1861], ["C", 0.5, 1.0, 0.1861], ["C", 0.6667, 0.3333, 0.1861], ["C", 0.8333, 0.6667, 0.1861], ["C", 0.8333, 0.1667, 0.1861], ["Si", 1.0, 0.5, 0.2292], ["Si", 0.1667, 0.8333, 0.2292], ["Si", 0.0, 0.0, 0.2292], ["Si", 0.1667, 0.3333, 0.2292], ["Si", 0.3333, 0.6667, 0.2292], ["Si", 0.3333, 0.1667, 0.2292], ["Si", 0.5, 0.5, 0.2292], ["Si", 0.6667, 0.8333, 0.2292], ["Si", 0.5, 1.0, 0.2292], ["Si", 0.6667, 0.3333, 0.2292], ["Si", 0.8333, 0.6667, 0.2292], ["Si", 0.8333, 0.1667, 0.2292], ["C", 0.1667, 0.6667, 0.2436], ["C", 0.3333, 0.0, 0.2436], ["C", 0.1667, 0.1667, 0.2436], ["C", 0.3333, 0.5, 0.2436], ["C", 0.5, 0.8333, 0.2436], ["C", 0.5, 0.3333, 0.2436], ["C", 0.6667, 0.6667, 0.2436], ["C", 0.8333, 0.0, 0.2436], ["C", 0.6667, 0.1667, 0.2436], ["C", 0.8333, 0.5, 0.2436], ["C", 0.0, 0.8333, 0.2436], ["C", 0.0, 0.3333, 0.2436], ["H", 0.1667, 0.6667, 0.2679], ["H", 0.3333, 0.0, 0.2679], ["H", 0.1667, 0.1667, 0.2679], ["H", 0.3333, 0.5, 0.2679], ["H", 0.5, 0.8333, 0.2679], ["H", 0.5, 0.3333, 0.2679], ["H", 0.6667, 0.6667, 0.2679], ["H", 0.8333, 0.0, 0.2679], ["H", 0.6667, 0.1667, 0.2679], ["H", 0.8333, 0.5, 0.2679], ["H", 0.0, 0.8333, 0.2679], ["H", 0.0, 0.3333, 0.2679], ["O", 0.5436, 0.3945, 0.705], ["Be", 0.329, 0.4974, 0.9499], ["O", 0.708, 0.038, 0.911], ["Be", 0.1272, 0.4831, 0.782], ["Be", 0.2493, 0.1327, 0.6932], ["Be", 0.3371, 0.6891, 0.9292], ["O", 0.7359, 0.8295, 0.824], ["O", 0.3217, 0.2713, 0.8968], ["Be", 0.3196, 0.0936, 0.7459], ["O", 0.6626, 0.5147, 0.8219], ["O", 0.7389, 0.0479, 0.7869], ["Be", 0.6411, 0.8838, 0.9305], ["O", 0.4476, 0.5221, 0.7447], ["O", 0.3384, 0.6594, 0.863], ["Be", 0.8929, 0.1668, 0.697], ["Be", 0.3615, 0.726, 0.6923], ["Be", 0.6547, 0.9003, 0.8073], ["Be", 0.4126, 0.7972, 0.8438], ["O", 0.9116, 0.9446, 0.7622], ["O", 0.2269, 0.1163, 0.772], ["O", 0.3867, 0.1906, 0.9611], ["O", 0.0383, 0.8993, 0.8154], ["O", 0.2488, 0.6553, 0.7737], ["O", 0.8467, 0.052, 0.7231], ["Be", 0.4095, 0.3565, 0.6835], ["Al", 0.0652, 0.9488, 0.7766], ["O", 0.3331, 0.5352, 0.9135], ["Be", 0.6062, 0.1611, 0.7372], ["O", 0.169, 0.3747, 0.7576], ["Be", 0.8452, 0.6034, 0.8297], ["Be", 0.5493, 0.4, 0.9499], ["Be", 0.0299, 0.5148, 0.8335], ["O", 0.9786, 0.9849, 0.6613], ["O", 0.822, 0.8, 0.911], ["Be", 0.4429, 0.6567, 0.8883], ["O", 0.1646, 0.3762, 0.9628], ["O", 0.4885, 0.8123, 0.8114], ["Be", 0.0124, 0.3748, 0.952], ["O", 0.7414, 0.2705, 0.7575], ["O", 0.9745, 0.6069, 0.8161], ["O", 0.2354, 0.5645, 0.7137], ["O", 0.6114, 0.4295, 0.7654], ["O", 0.4611, 0.949, 0.86], ["O", 0.6724, 0.8489, 0.9613], ["O", 0.1731, 0.8564, 0.662], ["O", 0.0235, 0.1335, 0.9121], ["O", 0.8236, 0.1672, 0.6634], ["O", 0.09, 0.4273, 0.8155], ["O", 0.4486, 0.0852, 0.9095], ["Be", 0.8773, 0.9221, 0.7272], ["Be", 0.599, 0.2817, 0.7737], ["O", 0.0786, 0.8751, 0.9058], ["Be", 0.6764, 0.3967, 0.6926], ["Al", 0.9161, 0.6679, 0.6979], ["O", 0.5296, 0.0232, 0.6588], ["O", 0.9766, 0.4903, 0.9663], ["Al", 0.1316, 0.6893, 0.749], ["O", 0.8261, 0.6488, 0.9628], ["Be", 0.9436, 0.477, 0.8995], ["Be", 0.7196, 0.1846, 0.7895], ["Be", 0.2172, 0.871, 0.6971], ["O", 0.1734, 0.3482, 0.6584], ["O", 0.2656, 0.274, 0.7078], ["Al", 0.0883, 0.7381, 0.9265], ["Be", 0.9011, 0.877, 0.8351], ["Be", 0.4361, 0.0923, 0.9452], ["Al", 0.6683, 0.6656, 0.8441], ["O", 0.2735, 0.0493, 0.852], ["Be", 0.1616, 0.2492, 0.8933], ["O", 0.2586, 0.8207, 0.8203], ["O", 0.1479, 0.1916, 0.8242], ["Be", 0.255, 0.2279, 0.7982], ["Be", 0.3391, 0.7692, 0.7977], ["Be", 0.1289, 0.3215, 0.8357], ["Be", 0.8483, 0.4198, 0.7415], ["O", 0.6875, 0.8099, 0.6601], ["O", 0.1515, 0.3535, 0.8703], ["Al", 0.4947, 0.4333, 0.8898], ["O", 0.3595, 0.8597, 0.7043], ["O", 0.624, 0.1264, 0.7059], ["Be", 0.3963, 0.5968, 0.7236], ["Be", 0.4907, 0.9904, 0.6927], ["O", 0.8158, 0.4855, 0.7127], ["Al", 0.1857, 0.5285, 0.8846], ["O", 0.0185, 0.5117, 0.8682], ["O", 0.4924, 0.5131, 0.6609], ["O", 0.3829, 0.3902, 0.7964], ["O", 0.8456, 0.6758, 0.6608], ["O", 0.4953, 0.0068, 0.9615], ["Be", 0.7709, 0.6454, 0.9263], ["Be", 0.6748, 0.1698, 0.6722], ["Be", 0.8479, 0.8377, 0.6731], ["O", 0.1589, 0.8189, 0.9618], ["Be", 0.5587, 0.6722, 0.6757], ["O", 0.9033, 0.577, 0.9185], ["Be", 0.121, 0.0432, 0.8414], ["O", 0.5368, 0.3172, 0.8646], ["Be", 0.9352, 0.827, 0.8819], ["O", 0.5369, 0.5967, 0.8713], ["O", 0.6417, 0.2547, 0.809], ["O", 0.344, 0.1979, 0.6629], ["O", 0.8447, 0.7037, 0.855], ["O", 0.8615, 0.7992, 0.7077], ["O", 0.4909, 0.8035, 0.9119], ["Be", 0.5494, 0.4581, 0.7935], ["Al", 0.5268, 0.9787, 0.8976], ["Be", 0.8431, 0.5078, 0.9526], ["O", 0.0098, 0.4998, 0.661], ["O", 0.1028, 0.8067, 0.7713], ["O", 0.4973, 0.7112, 0.7022], ["O", 0.0863, 0.7251, 0.7132], ["O", 0.6778, 0.3726, 0.9635], ["O", 0.0314, 0.3175, 0.708], ["Al", 0.8831, 0.1693, 0.9218], ["O", 0.8773, 0.2003, 0.9621], ["Al", 0.1447, 0.4736, 0.6778], ["O", 0.6157, 0.4917, 0.9199], ["Be", 0.3277, 0.9464, 0.8433], ["Be", 0.5407, 0.4509, 0.7368], ["Al", 0.383, 0.1578, 0.8813], ["Be", 0.0987, 0.4416, 0.7332], ["Be", 0.8321, 0.0361, 0.7598], ["O", 0.0014, 0.988, 0.9629], ["Be", 0.6114, 0.3399, 0.8336], ["O", 0.677, 0.3204, 0.6616], ["Be", 0.0954, 0.7751, 0.8082], ["Be", 0.154, 0.2897, 0.7245], ["O", 0.3061, 0.647, 0.66], ["O", 0.4773, 0.1435, 0.7553], ["O", 0.9821, 0.9715, 0.8628], ["O", 0.2426, 0.0194, 0.7151], ["Al", 0.9878, 0.9576, 0.9249], ["O", 0.0093, 0.4927, 0.7533], ["O", 0.1948, 0.6666, 0.9134], ["O", 0.3453, 0.6527, 0.9634], ["O", 0.4612, 0.4727, 0.9648], ["Be", 0.3317, 0.4345, 0.7676], ["O", 0.9654, 0.3589, 0.9165]]}, "structure_after_r2scan": {"lattice_angstrom": [[9.228, 5.328, 0.0], [-9.228, 5.328, 0.0], [0.0, 0.0, 43.942]], "sites_fractional": [["Si", 0.0009, 0.4992, 0.624], ["Si", 0.1679, 0.836, 0.6255], ["Si", 0.9984, 0.997, 0.6248], ["Si", 0.1675, 0.3326, 0.6223], ["Si", 0.3277, 0.6629, 0.6229], ["Si", 0.3343, 0.1688, 0.6251], ["Si", 0.4983, 0.5005, 0.623], ["Si", 0.6705, 0.8295, 0.6232], ["Si", 0.5014, 0.9999, 0.6221], ["Si", 0.6679, 0.3317, 0.6236], ["Si", 0.837, 0.6648, 0.6228], ["Si", 0.8346, 0.1653, 0.6247], ["C", 0.1652, 0.6679, 0.6093], ["C", 0.3348, 0.0021, 0.6101], ["C", 0.1662, 0.1639, 0.6102], ["C", 0.3335, 0.5001, 0.6082], ["C", 0.5003, 0.83, 0.6105], ["C", 0.5011, 0.3339, 0.6104], ["C", 0.6681, 0.6633, 0.6088], ["C", 0.8331, 0.9995, 0.6099], ["C", 0.6693, 0.1668, 0.609], ["C", 0.8337, 0.4976, 0.6098], ["C", 0.0011, 0.8331, 0.6094], ["C", 0.9987, 0.3312, 0.6094], ["Si", 0.166, 0.667, 0.5666], ["Si", 0.333, 0.0005, 0.5668], ["Si", 0.1663, 0.1654, 0.5668], ["Si", 0.3333, 0.5001, 0.5659], ["Si", 0.4999, 0.8323, 0.5666], ["Si", 0.5001, 0.3333, 0.5667], ["Si", 0.6669, 0.6659, 0.5661], ["Si", 0.8334, 0.0002, 0.5667], ["Si", 0.6678, 0.1671, 0.5663], ["Si", 0.8336, 0.4996, 0.5665], ["Si", 0.0005, 0.8334, 0.5667], ["Si", 0.9992, 0.3326, 0.5665], ["C", 0.1667, 0.5, 0.5522], ["C", 0.3333, 0.8333, 0.5522], ["C", 0.1667, 1.0, 0.5522], ["C", 0.3333, 0.3333, 0.5522], ["C", 0.5, 0.6667, 0.5522], ["C", 0.5, 0.1667, 0.5522], ["C", 0.6667, 0.5, 0.5522], ["C", 0.8333, 0.8333, 0.5522], ["C", 0.6667, 1.0, 0.5522], ["C", 0.8333, 0.3333, 0.5522], ["C", 0.0, 0.6667, 0.5522], ["C", 0.0, 0.1667, 0.5522], ["Si", 0.1667, 0.5, 0.5091], ["Si", 0.3333, 0.8333, 0.5091], ["Si", 0.1667, 1.0, 0.5091], ["Si", 0.3333, 0.3333, 0.5091], ["Si", 0.5, 0.6667, 0.5091], ["Si", 0.5, 0.1667, 0.5091], ["Si", 0.6667, 0.5, 0.5091], ["Si", 0.8333, 0.8333, 0.5091], ["Si", 0.6667, 1.0, 0.5091], ["Si", 0.8333, 0.3333, 0.5091], ["Si", 0.0, 0.6667, 0.5091], ["Si", 0.0, 0.1667, 0.5091], ["C", 0.1667, 0.6667, 0.4947], ["C", 0.3333, 0.0, 0.4947], ["C", 0.1667, 0.1667, 0.4947], ["C", 0.3333, 0.5, 0.4947], ["C", 0.5, 0.8333, 0.4947], ["C", 0.5, 0.3333, 0.4947], ["C", 0.6667, 0.6667, 0.4947], ["C", 0.8333, 0.0, 0.4947], ["C", 0.6667, 0.1667, 0.4947], ["C", 0.8333, 0.5, 0.4947], ["C", 0.0, 0.8333, 0.4947], ["C", 0.0, 0.3333, 0.4947], ["Si", 0.1667, 0.6667, 0.4517], ["Si", 0.3333, 0.0, 0.4517], ["Si", 0.1667, 0.1667, 0.4517], ["Si", 0.3333, 0.5, 0.4517], ["Si", 0.5, 0.8333, 0.4517], ["Si", 0.5, 0.3333, 0.4517], ["Si", 0.6667, 0.6667, 0.4517], ["Si", 0.8333, 0.0, 0.4517], ["Si", 0.6667, 0.1667, 0.4517], ["Si", 0.8333, 0.5, 0.4517], ["Si", 0.0, 0.8333, 0.4517], ["Si", 0.0, 0.3333, 0.4517], ["C", 1.0, 0.5, 0.4375], ["C", 0.1667, 0.8333, 0.4375], ["C", 0.0, 0.0, 0.4375], ["C", 0.1667, 0.3333, 0.4375], ["C", 0.3333, 0.6667, 0.4375], ["C", 0.3333, 0.1667, 0.4375], ["C", 0.5, 0.5, 0.4375], ["C", 0.6667, 0.8333, 0.4375], ["C", 0.5, 1.0, 0.4375], ["C", 0.6667, 0.3333, 0.4375], ["C", 0.8333, 0.6667, 0.4375], ["C", 0.8333, 0.1667, 0.4375], ["Si", 1.0, 0.5, 0.3945], ["Si", 0.1667, 0.8333, 0.3945], ["Si", 0.0, 0.0, 0.3945], ["Si", 0.1667, 0.3333, 0.3945], ["Si", 0.3333, 0.6667, 0.3945], ["Si", 0.3333, 0.1667, 0.3945], ["Si", 0.5, 0.5, 0.3945], ["Si", 0.6667, 0.8333, 0.3945], ["Si", 0.5, 1.0, 0.3945], ["Si", 0.6667, 0.3333, 0.3945], ["Si", 0.8333, 0.6667, 0.3945], ["Si", 0.8333, 0.1667, 0.3945], ["C", 0.1667, 0.6667, 0.3801], ["C", 0.3333, 0.0, 0.3801], ["C", 0.1667, 0.1667, 0.3801], ["C", 0.3333, 0.5, 0.3801], ["C", 0.5, 0.8333, 0.3801], ["C", 0.5, 0.3333, 0.3801], ["C", 0.6667, 0.6667, 0.3801], ["C", 0.8333, 0.0, 0.3801], ["C", 0.6667, 0.1667, 0.3801], ["C", 0.8333, 0.5, 0.3801], ["C", 0.0, 0.8333, 0.3801], ["C", 0.0, 0.3333, 0.3801], ["H", 0.1667, 0.6667, 0.3557], ["H", 0.3333, 0.0, 0.3557], ["H", 0.1667, 0.1667, 0.3557], ["H", 0.3333, 0.5, 0.3557], ["H", 0.5, 0.8333, 0.3557], ["H", 0.5, 0.3333, 0.3557], ["H", 0.6667, 0.6667, 0.3557], ["H", 0.8333, 0.0, 0.3557], ["H", 0.6667, 0.1667, 0.3557], ["H", 0.8333, 0.5, 0.3557], ["H", 0.0, 0.8333, 0.3557], ["H", 0.0, 0.3333, 0.3557], ["Si", 0.9972, 0.5006, 0.0034], ["Si", 0.1628, 0.8296, 0.9985], ["Si", 0.9999, 0.9973, 0.9991], ["Si", 0.1645, 0.3377, 0.0004], ["Si", 0.334, 0.6662, 0.0004], ["Si", 0.3411, 0.1704, 0.9983], ["Si", 0.4923, 0.4972, 0.0017], ["Si", 0.6662, 0.8367, 0.9982], ["Si", 0.4978, 0.9989, 0.9987], ["Si", 0.6682, 0.3372, 0.0012], ["Si", 0.8294, 0.6661, 0.0], ["Si", 0.8373, 0.1684, 0.9996], ["C", 0.1674, 0.6671, 0.0142], ["C", 0.3307, 0.9992, 0.013], ["C", 0.1695, 0.1692, 0.0116], ["C", 0.3303, 0.5003, 0.0158], ["C", 0.4998, 0.8346, 0.0136], ["C", 0.5009, 0.3346, 0.0152], ["C", 0.663, 0.6674, 0.013], ["C", 0.8343, 0.0007, 0.0135], ["C", 0.6675, 0.1672, 0.0127], ["C", 0.8321, 0.5025, 0.016], ["C", 0.9981, 0.8312, 0.014], ["C", 0.9987, 0.3335, 0.0156], ["Si", 0.1673, 0.6672, 0.0573], ["Si", 0.3324, 0.9997, 0.0565], ["Si", 0.1676, 0.1671, 0.0563], ["Si", 0.3325, 0.5, 0.0579], ["Si", 0.5, 0.8336, 0.0568], ["Si", 0.5, 0.3332, 0.0576], ["Si", 0.6661, 0.6672, 0.0568], ["Si", 0.8332, 1.0, 0.0567], ["Si", 0.6669, 0.1665, 0.0567], ["Si", 0.8328, 0.5006, 0.0581], ["Si", 0.9996, 0.8326, 0.0569], ["Si", 0.9998, 0.3329, 0.0579], ["C", 0.1667, 0.5, 0.0715], ["C", 0.3333, 0.8333, 0.0715], ["C", 0.1667, 1.0, 0.0715], ["C", 0.3333, 0.3333, 0.0715], ["C", 0.5, 0.6667, 0.0715], ["C", 0.5, 0.1667, 0.0715], ["C", 0.6667, 0.5, 0.0715], ["C", 0.8333, 0.8333, 0.0715], ["C", 0.6667, 1.0, 0.0715], ["C", 0.8333, 0.3333, 0.0715], ["C", 0.0, 0.6667, 0.0715], ["C", 0.0, 0.1667, 0.0715], ["Si", 0.1667, 0.5, 0.1146], ["Si", 0.3333, 0.8333, 0.1146], ["Si", 0.1667, 1.0, 0.1146], ["Si", 0.3333, 0.3333, 0.1146], ["Si", 0.5, 0.6667, 0.1146], ["Si", 0.5, 0.1667, 0.1146], ["Si", 0.6667, 0.5, 0.1146], ["Si", 0.8333, 0.8333, 0.1146], ["Si", 0.6667, 1.0, 0.1146], ["Si", 0.8333, 0.3333, 0.1146], ["Si", 0.0, 0.6667, 0.1146], ["Si", 0.0, 0.1667, 0.1146], ["C", 0.1667, 0.6667, 0.129], ["C", 0.3333, 0.0, 0.129], ["C", 0.1667, 0.1667, 0.129], ["C", 0.3333, 0.5, 0.129], ["C", 0.5, 0.8333, 0.129], ["C", 0.5, 0.3333, 0.129], ["C", 0.6667, 0.6667, 0.129], ["C", 0.8333, 0.0, 0.129], ["C", 0.6667, 0.1667, 0.129], ["C", 0.8333, 0.5, 0.129], ["C", 0.0, 0.8333, 0.129], ["C", 0.0, 0.3333, 0.129], ["Si", 0.1667, 0.6667, 0.1719], ["Si", 0.3333, 0.0, 0.1719], ["Si", 0.1667, 0.1667, 0.1719], ["Si", 0.3333, 0.5, 0.1719], ["Si", 0.5, 0.8333, 0.1719], ["Si", 0.5, 0.3333, 0.1719], ["Si", 0.6667, 0.6667, 0.1719], ["Si", 0.8333, 0.0, 0.1719], ["Si", 0.6667, 0.1667, 0.1719], ["Si", 0.8333, 0.5, 0.1719], ["Si", 0.0, 0.8333, 0.1719], ["Si", 0.0, 0.3333, 0.1719], ["C", 1.0, 0.5, 0.1861], ["C", 0.1667, 0.8333, 0.1861], ["C", 0.0, 0.0, 0.1861], ["C", 0.1667, 0.3333, 0.1861], ["C", 0.3333, 0.6667, 0.1861], ["C", 0.3333, 0.1667, 0.1861], ["C", 0.5, 0.5, 0.1861], ["C", 0.6667, 0.8333, 0.1861], ["C", 0.5, 1.0, 0.1861], ["C", 0.6667, 0.3333, 0.1861], ["C", 0.8333, 0.6667, 0.1861], ["C", 0.8333, 0.1667, 0.1861], ["Si", 1.0, 0.5, 0.2292], ["Si", 0.1667, 0.8333, 0.2292], ["Si", 0.0, 0.0, 0.2292], ["Si", 0.1667, 0.3333, 0.2292], ["Si", 0.3333, 0.6667, 0.2292], ["Si", 0.3333, 0.1667, 0.2292], ["Si", 0.5, 0.5, 0.2292], ["Si", 0.6667, 0.8333, 0.2292], ["Si", 0.5, 1.0, 0.2292], ["Si", 0.6667, 0.3333, 0.2292], ["Si", 0.8333, 0.6667, 0.2292], ["Si", 0.8333, 0.1667, 0.2292], ["C", 0.1667, 0.6667, 0.2436], ["C", 0.3333, 0.0, 0.2436], ["C", 0.1667, 0.1667, 0.2436], ["C", 0.3333, 0.5, 0.2436], ["C", 0.5, 0.8333, 0.2436], ["C", 0.5, 0.3333, 0.2436], ["C", 0.6667, 0.6667, 0.2436], ["C", 0.8333, 0.0, 0.2436], ["C", 0.6667, 0.1667, 0.2436], ["C", 0.8333, 0.5, 0.2436], ["C", 0.0, 0.8333, 0.2436], ["C", 0.0, 0.3333, 0.2436], ["H", 0.1667, 0.6667, 0.2679], ["H", 0.3333, 0.0, 0.2679], ["H", 0.1667, 0.1667, 0.2679], ["H", 0.3333, 0.5, 0.2679], ["H", 0.5, 0.8333, 0.2679], ["H", 0.5, 0.3333, 0.2679], ["H", 0.6667, 0.6667, 0.2679], ["H", 0.8333, 0.0, 0.2679], ["H", 0.6667, 0.1667, 0.2679], ["H", 0.8333, 0.5, 0.2679], ["H", 0.0, 0.8333, 0.2679], ["H", 0.0, 0.3333, 0.2679], ["O", 0.5377, 0.3861, 0.7054], ["Be", 0.3228, 0.4883, 0.9503], ["O", 0.6947, 0.0299, 0.9113], ["Be", 0.117, 0.4682, 0.7818], ["Be", 0.2448, 0.1235, 0.6925], ["Be", 0.3259, 0.6773, 0.9293], ["O", 0.7212, 0.8111, 0.824], ["O", 0.3068, 0.2549, 0.8968], ["Be", 0.3081, 0.0818, 0.7455], ["O", 0.648, 0.4965, 0.8228], ["O", 0.7242, 0.0312, 0.7866], ["Be", 0.627, 0.8774, 0.9316], ["O", 0.4399, 0.5118, 0.7454], ["O", 0.328, 0.6438, 0.8631], ["Be", 0.8857, 0.156, 0.6964], ["Be", 0.3648, 0.7234, 0.6918], ["Be", 0.6415, 0.8829, 0.807], ["Be", 0.4023, 0.7815, 0.8443], ["O", 0.8953, 0.9275, 0.7621], ["O", 0.2106, 0.097, 0.7715], ["O", 0.3881, 0.1887, 0.9611], ["O", 0.023, 0.8813, 0.8148], ["O", 0.238, 0.6412, 0.7737], ["O", 0.8355, 0.0397, 0.7228], ["Be", 0.4059, 0.3491, 0.6831], ["Al", 0.049, 0.9292, 0.776], ["O", 0.3215, 0.5228, 0.9138], ["Be", 0.5952, 0.152, 0.7372], ["O", 0.1599, 0.3602, 0.7576], ["Be", 0.832, 0.5864, 0.8301], ["Be", 0.5379, 0.3828, 0.9505], ["Be", 0.0178, 0.499, 0.8333], ["O", 0.9766, 0.9798, 0.6616], ["O", 0.8102, 0.7863, 0.911], ["Be", 0.4312, 0.6405, 0.8887], ["O", 0.1594, 0.3695, 0.963], ["O", 0.4755, 0.7978, 0.8117], ["Be", 0.0072, 0.3675, 0.9523], ["O", 0.7303, 0.258, 0.7578], ["O", 0.9604, 0.5895, 0.8161], ["O", 0.2291, 0.5524, 0.714], ["O", 0.6051, 0.4204, 0.7658], ["O", 0.446, 0.933, 0.8599], ["O", 0.6699, 0.8471, 0.9615], ["O", 0.172, 0.8503, 0.6617], ["O", 0.0077, 0.119, 0.912], ["O", 0.8176, 0.1612, 0.6634], ["O", 0.079, 0.4124, 0.8154], ["O", 0.4311, 0.0672, 0.9097], ["Be", 0.8641, 0.9085, 0.727], ["Be", 0.5884, 0.2706, 0.7739], ["O", 0.0669, 0.8641, 0.9061], ["Be", 0.6697, 0.3871, 0.6926], ["Al", 0.91, 0.6573, 0.6974], ["O", 0.5252, 0.0181, 0.6587], ["O", 0.9731, 0.4851, 0.9661], ["Al", 0.1221, 0.6741, 0.7485], ["O", 0.822, 0.6424, 0.9626], ["Be", 0.9356, 0.4675, 0.8997], ["Be", 0.7043, 0.1679, 0.7895], ["Be", 0.2122, 0.8609, 0.6967], ["O", 0.1725, 0.3457, 0.6587], ["O", 0.2599, 0.2625, 0.7081], ["Al", 0.0799, 0.7291, 0.927], ["Be", 0.8874, 0.8598, 0.8348], ["Be", 0.4271, 0.0809, 0.9454], ["Al", 0.6549, 0.6488, 0.8447], ["O", 0.2583, 0.0322, 0.8517], ["Be", 0.147, 0.2344, 0.8936], ["O", 0.243, 0.8048, 0.8199], ["O", 0.134, 0.1754, 0.8238], ["Be", 0.2404, 0.2091, 0.7977], ["Be", 0.326, 0.7539, 0.7979], ["Be", 0.1167, 0.3061, 0.8356], ["Be", 0.8388, 0.4064, 0.7414], ["O", 0.6846, 0.8056, 0.6604], ["O", 0.1386, 0.3385, 0.8701], ["Al", 0.4828, 0.415, 0.8903], ["O", 0.3576, 0.8527, 0.7045], ["O", 0.6163, 0.1248, 0.7056], ["Be", 0.3899, 0.5879, 0.7241], ["Be", 0.4834, 0.9875, 0.6923], ["O", 0.8088, 0.4753, 0.7129], ["Al", 0.1739, 0.5136, 0.8848], ["O", 0.0075, 0.4979, 0.8681], ["O", 0.491, 0.5083, 0.6611], ["O", 0.3715, 0.3696, 0.7958], ["O", 0.843, 0.6707, 0.6605], ["O", 0.4906, 0.9998, 0.9617], ["Be", 0.7589, 0.6324, 0.9266], ["Be", 0.6693, 0.1648, 0.6716], ["Be", 0.8456, 0.8309, 0.6728], ["O", 0.1555, 0.8142, 0.9617], ["Be", 0.5587, 0.6661, 0.6761], ["O", 0.895, 0.5666, 0.9185], ["Be", 0.1067, 0.027, 0.841], ["O", 0.5225, 0.2973, 0.8652], ["Be", 0.923, 0.814, 0.8821], ["O", 0.5247, 0.5793, 0.8721], ["O", 0.6246, 0.2365, 0.809], ["O", 0.3417, 0.1931, 0.6627], ["O", 0.8326, 0.6884, 0.8552], ["O", 0.8549, 0.7887, 0.7075], ["O", 0.4804, 0.7919, 0.9119], ["Be", 0.5388, 0.4446, 0.7938], ["Al", 0.5131, 0.9653, 0.8974], ["Be", 0.8373, 0.5002, 0.9528], ["O", 0.0073, 0.4963, 0.6611], ["O", 0.0861, 0.7869, 0.7708], ["O", 0.4939, 0.7014, 0.7029], ["O", 0.0808, 0.7141, 0.7127], ["O", 0.6748, 0.366, 0.9637], ["O", 0.0235, 0.3041, 0.7079], ["Al", 0.8712, 0.1596, 0.9224], ["O", 0.8716, 0.1946, 0.9624], ["Al", 0.1432, 0.4713, 0.6774], ["O", 0.6052, 0.4752, 0.9201], ["Be", 0.313, 0.9299, 0.8429], ["Be", 0.5354, 0.443, 0.737], ["Al", 0.3653, 0.1391, 0.8814], ["Be", 0.0906, 0.4274, 0.7328], ["Be", 0.8182, 0.0213, 0.7594], ["O", 0.998, 0.9826, 0.963], ["Be", 0.5955, 0.3209, 0.834], ["O", 0.6725, 0.3154, 0.6614], ["Be", 0.0802, 0.7572, 0.8077], ["Be", 0.1455, 0.2765, 0.724], ["O", 0.3057, 0.6441, 0.6602], ["O", 0.4661, 0.1339, 0.7553], ["O", 0.9683, 0.9558, 0.8623], ["O", 0.2371, 0.009, 0.7143], ["Al", 0.9742, 0.9445, 0.9253], ["O", 0.9998, 0.4776, 0.7528], ["O", 0.1838, 0.6551, 0.9134], ["O", 0.3403, 0.6458, 0.9634], ["O", 0.4559, 0.4659, 0.9648], ["Be", 0.3219, 0.4184, 0.7674], ["O", 0.9587, 0.35, 0.9165]]}, "definitions": "The barrier for holes is the channel's valence edge less the insulator's, and that for electrons is the insulator's conduction edge less the channel's. By our own rule, the glass's valence edge passes over one filled level for every 20 anions, which in oxides usually puts it 0.2 to 0.7 eV under the highest, and with nitrogen can put it further. Its conduction edge passes over up to as many empty levels that are spread over fewer than ten atoms.", "run_times": ["r²SCAN and HSE06 on the channel's crystal (8 atoms): 8 s on 16 vCPUs (Intel Xeon).", "melt, quench and vibrations of the glass with PET-MAD, 6 runs (147 atoms): 2,526 to 6,368 s each on 4 vCPUs (AMD EPYC).", "r²SCAN relaxation of the glass in the DFT code, 6 runs (147 atoms): 114 to 233 s each on 16 vCPUs (AMD EPYC).", "levels of the glass in the DFT code, once with HSE06 and twice with dielectric-dependent PBE0, 6 runs (147 atoms): 139 to 283 s each on 16 vCPUs (AMD EPYC, Intel Xeon).", "melt and quench of the insulator on the channel with PET-MAD, 10 runs (306 atoms): 818 to 2,389 s each on 16 vCPUs (AMD EPYC, Intel Xeon).", "r²SCAN relaxation of the stack in the DFT code, 10 runs (402 atoms): 170 to 422 s each on 16 vCPUs (AMD EPYC, Intel Xeon)."]}